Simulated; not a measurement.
{"formula": "Cu2InGaTe2Se2", "space_group": "C2", "property": "self-trapping of a carrier as a small polaron", "of": {"carrier": "electron"}, "method": {"name": "r²SCAN+rVV10 supercell at one k-point, searched from several distortions in PBEsol, with the carrier's self-interaction avoided by taking its energy from an orbital of the distorted, neutral cell and its forces from a run with a twentieth of it", "program": "VASP 6.6.1, with our DFT code for the permittivities", "known_error": "In 34 cases in oxides and halides, of which only three were free holes, it agreed with measurement on whether a carrier traps itself."}, "notes": ["A starting distortion around a single atom was calculated for In, Cu and Ga, and for no other element.", "Only a few of the crystal's bonds and sites were distorted, so a trap elsewhere isn't ruled out.", "The values leave out spin–orbit coupling.", "The remaining notes are on the crystal's structure and ground state.", "r²SCAN+rVV10 puts Cu's and Ag's filled d levels too high, so such a compound's gap is typically 0.6 to 1.1 eV too narrow, and can close.", "With spin–orbit coupling a gap in r²SCAN+rVV10 is usually too narrow, so it needn't be nearer the real one than the gap without."], "structure": {"cell": {"a": 8.336, "b": 11.744, "c": 5.893, "beta": 134.89}, "sites": [["Cu", "2a", 0, 0, 0], ["Cu", "2b", 0, 0.2748, 0.5], ["In", "2a", 0, 0.5055, 0], ["Ga", "2b", 0, 0.769, 0.5], ["Te", "4c", 0.2236, 0.1433, 0.9858], ["Se", "4c", 0.2354, 0.8826, 0.4725]], "relaxed_in": "r²SCAN+rVV10", "starting_structure": "a calculated one from the Materials Project"}, "values": {"trapping_energy_eV": 0.0}, "ground_state": {"method": "r²SCAN+rVV10", "program": "our DFT code", "energy_above_hull_meV_per_atom": 34, "magnetic_order": "none"}, "notes_on_the_results": {"notes": ["The supercell has 48 atoms, and its images lie 11.0 Å apart. In that cell, at one mean-value k-point, away from Γ, VASP relaxed four starting distortions with PBEsol, in which none bound the electron, and then the likeliest of them with r²SCAN+rVV10. In r²SCAN+rVV10, at that k-point, the undistorted cell's lowest empty orbital is 28% on Se, 28% on In, 20% on Te, 16% on Cu and 8% on Ga, counting only what lies within spheres about the atoms, which would miss much of it if it is s-like.", "No self-trapped electron was found. From the likeliest starting structure it spread too far to count as localised in both functionals, even when the forces that it exerts on the atoms were artificially increased. So the trapping energy is given as 0. A large polaron, wider than the cell, isn't ruled out."]}, "run_times": {"this_property": ["Our DFT code, r²SCAN single point, 2 runs (8 atoms): 21 s (48 k-points) and 23 s (200 k-points) on 4 vCPUs.", "Our DFT code, r²SCAN single point with band energies (8 atoms, 128 k-points, bands at 180 k-points): 18 s on 16 vCPUs (AMD EPYC).", "Our DFT code, r²SCAN single point with band energies (8 atoms, 128 k-points, bands at 5 k-points): 15 s on 4 vCPUs (AMD EPYC).", "Our DFT code, r²SCAN DFPT permittivity and Born charges with their ground state (8 atoms, 45 k-points): 8.3 min on 4 vCPUs (Intel Xeon 6975P-C).", "Our DFT code, r²SCAN DFPT Γ-point phonons with their ground state (8 atoms, 45 k-points): 45 min on 4 vCPUs (Intel Xeon 6975P-C)."]}}